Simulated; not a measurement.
{"material": "Ba₀.₅Sr₀.₅Hf₀.₅Ti₀.₅O₃/AgNbO₃ on Ba₀.₅Sr₀.₅Hf₀.₅Ti₀.₅O₃(001)", "family": "junctions of perovskite oxides", "design": {"substrate": "Ba0.5Sr0.5Hf0.5Ti0.5O3", "face": "001", "first": "Ba0.5Sr0.5Hf0.5Ti0.5O3", "second": "AgNbO3"}, "junction": "Ba₀.₅Sr₀.₅Hf₀.₅Ti₀.₅O₃/AgNbO₃ on Ba₀.₅Sr₀.₅Hf₀.₅Ti₀.₅O₃(001)", "structure": "perovskite", "substrate": "Ba₀.₅Sr₀.₅Hf₀.₅Ti₀.₅O₃", "face": "(001)", "method": {"program": "dft", "version": "0.2.0 for most permittivities and relaxations of superlattices", "settings": "PAW at 520 eV. Each layer is relaxed in r²SCAN as a strained bulk crystal. Its band edges are those of a dielectric-dependent hybrid, which is PBE0 with its share of exact exchange set once to the inverse of the layer's electronic permittivity in r²SCAN. r²SCAN adds the shifts from a finer k-mesh and from spin–orbit coupling. The potentials at the atoms of an r²SCAN superlattice line up the two layers, whose middles are held while the interfaces relax, and the barriers are the mean of its two interfaces'."}, "check_against_measurements": {"summary": "The barrier for holes was compared with five measured junctions (Schafranek et al., 2011; Treske et al., 2015; Baniecki et al., 2017; Kim et al., 2019; Hoffmann et al., 2026), which are too few for a verdict. Two of the five are photoemission values that their authors think 0.3 and 0.4 eV too small, and two more junctions were left out since laboratories disagree. Its mean error was 0.58 eV in a value, more than the measured values' mean size of 0.34 eV, and 0.43 eV in a change between two junctions, which beats predicting no change (0.73 eV) only through one of the five. Two barriers calculated as 1.1 eV were measured as 0.16 and 0.30 eV, and one calculated as −0.54 eV as 0.15 eV. HSE06, which hadn't been chosen beforehand, did better on the same five, with 0.37 eV in a value and 0.16 eV in a change. The barrier for electrons did worse than predicting no change, with a mean error of 1.2 eV on six junctions, whose values were derived from valence offsets and gaps, or from tunnelling fits that their authors call underestimates (Kim et al., 2017 and 2019; Cho et al., 2021). Alloys and the gaps are unchecked.", "properties": {"barrier for holes": {"bar": "missed, with too few cases, an error in a change of 0.43 eV, against a bar of 0.35 and 0.73 for predicting no change, and an error in a value of 0.58 eV, against a bar of 0.17", "least_change_taken_as_resolved": "0.75 eV"}}, "failed": {"barrier for electrons": "an error in a change of 0.83 eV, against a bar of 0.13 and 0.27 for predicting no change"}}, "warnings": "An alloy is one small ordered cell, the interfaces are undoped, and the atoms don't vibrate. Whether a layer could be grown, or would relax its strain, separate or take another structure, is untested. Each bulk layer keeps a centre of inversion, so a ferroelectric is calculated unpolarised. The superlattice's free planes can polarise. In five junctions with a titanate, barring their moves in the plane changed the r²SCAN line-up by up to 0.05 eV. Relaxed in the DFT code's r²SCAN, eleven alloys' lattice constants lay from 0.1% below to 0.8% above the interpolated ones, so an alloy's strains can be out by that much. Two B cations in equal amounts are in rock-salt order, whose gap may be far from a random alloy's. The layers share an AO plane at one interface and a BO₂ plane at the other, and the barriers are the mean of the two. Those planes leave no charge even where the cations' valences differ, so any electron gas is left out.", "definitions": "The barrier for electrons is the second layer's conduction edge less the first's, and that for holes is the first's valence edge less the second's. Of the four methods, the last is the result, and the only one that the check against measurements speaks of. The substrate only sets the lattice in the plane. Strain is positive under tension, against a lattice that in an alloy is interpolated linearly between calculated ones.", "barriers_from_the_first_layer_into_the_second_eV": {"r²SCAN": {"electrons": -0.96, "holes": -0.492}, "HSE06": {"electrons": -1.152, "holes": -0.454}, "dielectric-dependent hybrid": {"electrons": -1.267, "holes": -0.821}, "that hybrid with spin–orbit coupling": {"electrons": -1.239, "holes": -0.901}}, "calculated_alignment": "straddling (type I)", "layers": [{"material": "Ba₀.₅Sr₀.₅Hf₀.₅Ti₀.₅O₃", "is_an_ordered_model_of_an_alloy": true, "strains_along_the_cell_vectors_in_the_plane_percent": [0.0, 0.0], "principal_strains_in_the_plane_percent": [0.0, 0.0], "strain_along_the_growth_percent": 0.16, "mean_bonds_A": {"Hf–O": 2.074, "Ti–O": 1.97}, "mean_B_O_B_angles_degrees": {"in the plane": 178.4, "across the plane": 179.9}, "electronic_permittivity_r2scan": 4.89, "share_of_exact_exchange": 0.205, "orbitals_of_the_edges_r2scan": {"valence": {"O 2p": 0.999}, "conduction": {"O 2p": 0.018, "Hf 5d": 0.253, "Ti 3d": 0.727}}, "gap_eV": {"r²SCAN": 2.95, "HSE06": 4.051, "dielectric-dependent hybrid": 4.377, "that hybrid with spin–orbit coupling": 4.346}, "structure_before_relaxing_A": {"symbols": ["O", "O", "O", "O", "O", "O", "O", "O", "O", "O", "O", "O", "Hf", "Ti", "Ti", "Hf", "Ba", "Sr", "Ba", "Sr"], "cell": [[5.715, 0.0, 0.0], [0.0, 5.715, 0.0], [0.0, 0.0, 8.082]], "positions": [[1.285875, 1.571625, -0.202056], [4.143375, 1.285875, 0.202056], [1.571625, 4.429125, -0.202056], [4.429125, 4.143375, 0.202056], [0.285742, 0.0, 2.0205], [2.571758, 2.8575, 2.0205], [1.285875, 1.571625, 4.243056], [4.143375, 1.285875, 3.838944], [1.571625, 4.429125, 4.243056], [4.429125, 4.143375, 3.838944], [-0.285742, 0.0, 6.0615], [3.143242, 2.8575, 6.0615], [0.0, 0.0, 0.0], [2.8575, 2.8575, 0.0], [0.0, 0.0, 4.041], [2.8575, 2.8575, 4.041], [2.8575, 0.0, 2.0205], [0.0, 2.8575, 2.0205], [2.8575, 0.0, 6.0615], [0.0, 2.8575, 6.0615]]}, "structure_after_relaxing_A": {"symbols": ["O", "O", "O", "O", "O", "O", "O", "O", "O", "O", "O", "O", "Hf", "Ti", "Ti", "Hf", "Ba", "Sr", "Ba", "Sr"], "cell": [[5.715, 0.0, 0.0], [0.0, 5.715, 0.0], [5.2e-05, 2.4e-05, 8.095205]], "positions": [[1.446334, 1.484905, 8.093389], [4.269144, 1.485315, 0.001557], [1.445908, 4.22971, 8.093648], [4.268718, 4.230119, 0.001816], [0.002016, 0.000239, 2.075674], [2.854728, 2.857343, 1.971949], [1.372362, 1.411508, 4.049371], [4.342574, 1.41138, 4.046114], [1.372478, 4.303645, 4.049091], [4.34269, 4.303516, 4.045834], [5.713036, -0.000215, 6.019531], [2.860324, 2.857681, 6.123255], [-0.0, 0.0, -0.0], [2.8575, 2.8575, -0.0], [2.6e-05, 1.2e-05, 4.047602], [2.857526, 2.857512, 4.047602], [2.857642, -3e-06, 2.023812], [0.000439, 2.857474, 2.023807], [2.85741, 2.7e-05, 6.071393], [-0.000387, 2.857551, 6.071397]]}}, {"material": "AgNbO₃", "is_an_ordered_model_of_an_alloy": false, "strains_along_the_cell_vectors_in_the_plane_percent": [2.88, 2.88], "principal_strains_in_the_plane_percent": [2.88, 2.88], "strain_along_the_growth_percent": -1.44, "mean_bonds_A": {"Nb–O": 2.014}, "mean_B_O_B_angles_degrees": {"in the plane": 166.1, "across the plane": 158.2}, "electronic_permittivity_r2scan": 7.1, "share_of_exact_exchange": 0.141, "orbitals_of_the_edges_r2scan": {"valence": {"O 2p": 0.625, "Ag 4d": 0.374}, "conduction": {"Nb 4d": 0.999}}, "gap_eV": {"r²SCAN": 1.498, "HSE06": 2.445, "dielectric-dependent hybrid": 2.289, "that hybrid with spin–orbit coupling": 2.205}, "structure_before_relaxing_A": {"symbols": ["O", "O", "O", "O", "O", "O", "O", "O", "O", "O", "O", "O", "Nb", "Nb", "Nb", "Nb", "Ag", "Ag", "Ag", "Ag"], "cell": [[5.715, 0.0, 0.0], [0.0, 5.715, 0.0], [0.0, 0.0, 7.723287]], "positions": [[1.285875, 1.571625, -0.193081], [4.143375, 1.285875, 0.193081], [1.571625, 4.429125, -0.193081], [4.429125, 4.143375, 0.193081], [0.285752, 0.0, 1.930822], [2.571748, 2.8575, 1.930822], [1.285875, 1.571625, 4.054725], [4.143375, 1.285875, 3.668562], [1.571625, 4.429125, 4.054725], [4.429125, 4.143375, 3.668562], [-0.285752, 0.0, 5.792465], [3.143252, 2.8575, 5.792465], [0.0, 0.0, 0.0], [2.8575, 2.8575, 0.0], [0.0, 0.0, 3.861643], [2.8575, 2.8575, 3.861643], [2.8575, 0.0, 1.930822], [0.0, 2.8575, 1.930822], [2.8575, 0.0, 5.792465], [0.0, 2.8575, 5.792465]]}, "structure_after_relaxing_A": {"symbols": ["O", "O", "O", "O", "O", "O", "O", "O", "O", "O", "O", "O", "Nb", "Nb", "Nb", "Nb", "Ag", "Ag", "Ag", "Ag"], "cell": [[5.715, 0.0, 0.0], [0.0, 5.715, 0.0], [0.0, 0.0, 7.742701]], "positions": [[1.425826, 1.43139, 7.496047], [4.283326, 1.42611, 0.246654], [1.431674, 4.28889, 7.496047], [4.289174, 4.28361, 0.246654], [0.372921, 0.00088, 1.935675], [2.484579, 2.85838, 1.935675], [1.425826, 1.43139, 4.118005], [4.283326, 1.42611, 3.624697], [1.431674, 4.28889, 4.118005], [4.289174, 4.28361, 3.624697], [5.342079, -0.00088, 5.807026], [3.230421, 2.85662, 5.807026], [0.0, 0.0, -0.0], [2.8575, 2.8575, -0.0], [0.0, 0.0, 3.871351], [2.8575, 2.8575, 3.871351], [2.886867, -0.000849, 1.935675], [-0.029367, 2.856651, 1.935675], [2.828133, 0.000849, 5.807026], [0.029367, 2.858349, 5.807026]]}}], "superlattice": {"thicknesses_A": {"AgNbO₃": 21.3, "Ba₀.₅Sr₀.₅Hf₀.₅Ti₀.₅O₃": 26.3}, "atoms_held": [1, 3, 6, 8, 11, 14, 17, 20, 23, 26, 29, 31, 34, 36, 39, 42, 45, 48, 51, 53, 56, 59, 63, 66, 70, 73, 76, 79, 82, 85, 89, 92, 95, 98, 102, 105, 108, 111, 115, 118], "structure_before_relaxing_A": {"symbols": ["O", "O", "O", "O", "O", "O", "O", "O", "O", "O", "O", "O", "O", "O", "O", "O", "O", "O", "O", "O", "O", "O", "O", "O", "O", "O", "O", "O", "O", "O", "O", "O", "O", "Nb", "Nb", "Nb", "Nb", "Nb", "Nb", "Nb", "Nb", "Nb", "Nb", "Nb", "Ag", "Ag", "Ag", "Ag", "Ag", "Ag", "Ag", "Ag", "Ag", "Ag", "Ag", "O", "O", "O", "O", "O", "O", "O", "O", "O", "O", "O", "O", "O", "O", "O", "O", "O", "O", "O", "O", "O", "O", "O", "O", "O", "O", "O", "O", "O", "O", "O", "O", "O", "O", "O", "O", "O", "O", "O", "Hf", "Hf", "Hf", "Ti", "Ti", "Ti", "Ti", "Ti", "Ti", "Ti", "Hf", "Hf", "Hf", "Ba", "Ba", "Ba", "Sr", "Sr", "Sr", "Ba", "Ba", "Ba", "Ba", "Sr", "Sr", "Sr"], "cell": [[5.715, 0.0, 0.0], [0.0, 5.715, 0.0], [0.000169, 7.8e-05, 47.601844]], "positions": [[1.425995, 1.431468, 47.35519], [1.425826, 1.43139, 7.496047], [1.425826, 1.43139, 15.238748], [4.283326, 1.42611, 7.989355], [4.283326, 1.42611, 15.732056], [1.431843, 4.288968, 47.35519], [1.431674, 4.28889, 7.496047], [1.431674, 4.28889, 15.238748], [4.289174, 4.28361, 7.989355], [4.289174, 4.28361, 15.732056], [0.372921, 0.00088, 1.935675], [0.372921, 0.00088, 9.678376], [0.372921, 0.00088, 17.421077], [2.484579, 2.85838, 1.935675], [2.484579, 2.85838, 9.678376], [2.484579, 2.85838, 17.421077], [1.425826, 1.43139, 4.118005], [1.425826, 1.43139, 11.860706], [1.425826, 1.43139, 19.603407], [4.283326, 1.42611, 3.624697], [4.283326, 1.42611, 11.367398], [4.283326, 1.42611, 19.110099], [1.431674, 4.28889, 4.118005], [1.431674, 4.28889, 11.860706], [1.431674, 4.28889, 19.603407], [4.289174, 4.28361, 3.624697], [4.289174, 4.28361, 11.367398], [4.289174, 4.28361, 19.110099], [5.342079, 5.71412, 5.807026], [5.342079, 5.71412, 13.549727], [3.230421, 2.85662, 5.807026], [3.230421, 2.85662, 13.549727], [3.230421, 2.85662, 21.292428], [-0.0, -0.0, -0.0], [5.715, 5.715, 7.742701], [5.715, 5.715, 15.485402], [2.8575, 2.8575, 7.742701], [2.8575, 2.8575, 15.485402], [5.715, 5.715, 3.871351], [5.715, 5.715, 11.614052], [5.715, 5.715, 19.356753], [2.8575, 2.8575, 3.871351], [2.8575, 2.8575, 11.614052], [2.8575, 2.8575, 19.356753], [2.886867, 5.714151, 1.935675], [2.886867, 5.714151, 9.678376], [2.886867, 5.714151, 17.421077], [5.685633, 2.856651, 1.935675], [5.685633, 2.856651, 9.678376], [5.685633, 2.856651, 17.421077], [2.828133, 0.000849, 5.807026], [2.828133, 0.000849, 13.549727], [0.029367, 2.858349, 5.807026], [0.029367, 2.858349, 13.549727], [0.029367, 2.858349, 21.292428], [1.446295, 1.484887, 23.314413], [1.446347, 1.484911, 31.409618], [1.446399, 1.484935, 39.504823], [4.269157, 1.485321, 23.317786], [4.269209, 1.485345, 31.412991], [4.269261, 1.485369, 39.508196], [4.269144, 1.485315, 0.001557], [1.445869, 4.229692, 23.314672], [1.445921, 4.229716, 31.409877], [1.445973, 4.22974, 39.505082], [4.268731, 4.230125, 23.318045], [4.268783, 4.230149, 31.41325], [4.268835, 4.230173, 39.508455], [4.268718, 4.230119, 0.001816], [0.002029, 0.000245, 25.391903], [0.002081, 0.000269, 33.487108], [0.002133, 0.000293, 41.582313], [2.854741, 2.857349, 25.288178], [2.854793, 2.857373, 33.383383], [2.854845, 2.857397, 41.478588], [1.372375, 1.411514, 27.3656], [1.372427, 1.411538, 35.460805], [1.372479, 1.411562, 43.55601], [4.342587, 1.411386, 27.362343], [4.342639, 1.41141, 35.457548], [4.342691, 1.411434, 43.552753], [1.372491, 4.303651, 27.36532], [1.372543, 4.303675, 35.460525], [1.372595, 4.303699, 43.55573], [4.342703, 4.303522, 27.362063], [4.342755, 4.303546, 35.457268], [4.342807, 4.30357, 43.552473], [5.712997, 5.714767, 21.240555], [5.713049, 5.714791, 29.33576], [5.713101, 5.714815, 37.430965], [5.713153, 5.714839, 45.52617], [2.860337, 2.857687, 29.439484], [2.860389, 2.857711, 37.534689], [2.860441, 2.857735, 45.629894], [5.715013, 5.715006, 23.316229], [5.715065, 5.71503, 31.411434], [5.715117, 5.715054, 39.506639], [2.857513, 2.857506, 23.316229], [2.857565, 2.85753, 31.411434], [2.857617, 2.857554, 39.506639], [2.8575, 2.8575, 0.0], [5.715039, 5.715018, 27.363831], [5.715091, 5.715042, 35.459036], [5.715143, 5.715066, 43.554241], [2.857539, 2.857518, 27.363831], [2.857591, 2.857542, 35.459036], [2.857643, 2.857566, 43.554241], [2.857655, 5.715003, 25.340041], [2.857707, 5.715027, 33.435246], [2.857759, 5.715051, 41.530451], [0.000452, 2.85748, 25.340036], [0.000504, 2.857504, 33.435241], [0.000556, 2.857528, 41.530446], [2.857371, 5.715009, 21.292417], [2.857423, 5.715033, 29.387622], [2.857475, 5.715057, 37.482827], [2.857527, 8.1e-05, 45.578032], [5.714626, 2.857557, 29.387626], [5.714678, 2.857581, 37.482831], [5.71473, 2.857605, 45.578036]]}, "structure_after_relaxing_A": {"symbols": ["O", "O", "O", "O", "O", "O", "O", "O", "O", "O", "O", "O", "O", "O", "O", "O", "O", "O", "O", "O", "O", "O", "O", "O", "O", "O", "O", "O", "O", "O", "O", "O", "O", "Nb", "Nb", "Nb", "Nb", "Nb", "Nb", "Nb", "Nb", "Nb", "Nb", "Nb", "Ag", "Ag", "Ag", "Ag", "Ag", "Ag", "Ag", "Ag", "Ag", "Ag", "Ag", "O", "O", "O", "O", "O", "O", "O", "O", "O", "O", "O", "O", "O", "O", "O", "O", "O", "O", "O", "O", "O", "O", "O", "O", "O", "O", "O", "O", "O", "O", "O", "O", "O", "O", "O", "O", "O", "O", "O", "Hf", "Hf", "Hf", "Ti", "Ti", "Ti", "Ti", "Ti", "Ti", "Ti", "Hf", "Hf", "Hf", "Ba", "Ba", "Ba", "Sr", "Sr", "Sr", "Ba", "Ba", "Ba", "Ba", "Sr", "Sr", "Sr"], "cell": [[5.715, 0.0, 0.0], [0.0, 5.715, 0.0], [0.000169, 7.8e-05, 47.601844]], "positions": [[1.375834, 1.372615, 47.419604], [1.425826, 1.43139, 7.496047], [1.252293, 1.630069, 15.237826], [4.283326, 1.42611, 7.989355], [4.091018, 1.232048, 15.684031], [1.347347, 4.230168, 47.434215], [1.431674, 4.28889, 7.496047], [1.589692, 4.461885, 15.287244], [4.289174, 4.28361, 7.989355], [4.475238, 4.122781, 15.722317], [0.165942, -0.03505, 1.950581], [0.372921, 0.00088, 9.678376], [0.329026, 0.144577, 17.401122], [2.609289, 2.775652, 1.912542], [2.484579, 2.85838, 9.678376], [2.646271, 2.839824, 17.391506], [1.677109, 1.167889, 4.052469], [1.425826, 1.43139, 11.860706], [1.28033, 1.61434, 19.562752], [4.565257, 1.695957, 3.667082], [4.283326, 1.42611, 11.367398], [4.124659, 1.275254, 19.229947], [1.250852, 4.084765, 4.056233], [1.431674, 4.28889, 11.860706], [1.57242, 4.452806, 19.403391], [4.087902, 4.498328, 3.665436], [4.289174, 4.28361, 11.367398], [4.403979, 4.206874, 19.174228], [5.367915, 5.74653, 5.796178], [5.342079, 5.71412, 13.549727], [3.165665, 2.861328, 5.804013], [3.230421, 2.85662, 13.549727], [3.042997, 2.919739, 21.289647], [0.13717, -0.043448, 0.01808], [5.715, 5.715, 7.742701], [5.461369, 5.689429, 15.508563], [2.8575, 2.8575, 7.742701], [2.616358, 2.892688, 15.444067], [5.985886, 5.665119, 3.927277], [5.715, 5.715, 11.614052], [5.523017, 5.707281, 19.290731], [3.145065, 2.900179, 3.79901], [2.8575, 2.8575, 11.614052], [2.633779, 2.898266, 19.38435], [3.043513, 5.824431, 1.902], [2.886867, 5.714151, 9.678376], [2.729096, 5.785929, 17.381793], [5.891104, 2.779145, 1.86825], [5.685633, 2.856651, 9.678376], [5.551253, 2.764018, 17.435181], [2.921945, 0.015854, 5.866179], [2.828133, 0.000849, 13.549727], [0.090939, 2.791824, 5.822203], [0.029367, 2.858349, 13.549727], [-0.104392, 2.852703, 21.548447], [1.44781, 1.49571, 23.302448], [1.446347, 1.484911, 31.409618], [1.448316, 1.475825, 39.497551], [4.227634, 1.483827, 23.422973], [4.269209, 1.485345, 31.412991], [4.270006, 1.477557, 39.529102], [4.269347, 1.434968, 0.000843], [1.453729, 4.261427, 23.342887], [1.445921, 4.229716, 31.409877], [1.447532, 4.22314, 39.501549], [4.224935, 4.271494, 23.461394], [4.268783, 4.230149, 31.41325], [4.27004, 4.222074, 39.532476], [4.231234, 4.250223, 0.025231], [0.036551, 0.034618, 25.408513], [0.002081, 0.000269, 33.487108], [0.041667, -0.009308, 41.598702], [2.774101, 2.856299, 25.306262], [2.854793, 2.857373, 33.383383], [2.813792, 2.837934, 41.495534], [1.360958, 1.424552, 27.415231], [1.372427, 1.411538, 35.460805], [1.376644, 1.387349, 43.623851], [4.330672, 1.423722, 27.363276], [4.342639, 1.41141, 35.457548], [4.351756, 1.385468, 43.536851], [1.361693, 4.313393, 27.396781], [1.372543, 4.303675, 35.460525], [1.380718, 4.284559, 43.608884], [4.331223, 4.312831, 27.345099], [4.342755, 4.303546, 35.457268], [4.356271, 4.277851, 43.518918], [5.614476, 5.668418, 21.252121], [5.691754, 5.714152, 29.342112], [5.713101, 5.714815, 37.430965], [5.626394, 5.670788, 45.578347], [2.871537, 2.866999, 29.447264], [2.860389, 2.857711, 37.534689], [2.928923, 2.838486, 45.65328], [5.691178, 5.731156, 23.337895], [5.715065, 5.71503, 31.411434], [5.716257, 5.707921, 39.512619], [2.848094, 2.885947, 23.381746], [2.857565, 2.85753, 31.411434], [2.850862, 2.849009, 39.516808], [3.029103, 2.83438, 0.032198], [5.712653, 5.727763, 27.37283], [5.715091, 5.715042, 35.459036], [5.722555, 5.689116, 43.568382], [2.848078, 2.868415, 27.385378], [2.857591, 2.857542, 35.459036], [2.873479, 2.834085, 43.580615], [2.844801, 5.732165, 25.374336], [2.857707, 5.715027, 33.435246], [2.861957, 5.698299, 41.5458], [-0.001246, 2.871261, 25.328214], [0.000504, 2.857504, 33.435241], [0.006712, 2.843728, 41.547356], [2.798583, 5.759709, 21.401098], [2.854809, 5.721087, 29.396139], [2.857475, 5.715057, 37.482827], [2.903172, -0.028845, 45.604564], [5.707693, 2.862676, 29.388916], [5.714678, 2.857581, 37.482831], [5.768263, 2.817501, 45.59914]]}}, "run_times": ["r²SCAN relaxation of a strained layer in the DFT code, 4 runs (20 atoms): 25 to 134 s each on 16 vCPUs (AMD EPYC, Intel Xeon).", "r²SCAN bands and permittivity of a strained layer in the DFT code, 2 runs (20 atoms): 129 to 184 s each on 16 vCPUs (Intel Xeon).", "r²SCAN, HSE06, dielectric-dependent hybrid and spin–orbit levels of a strained layer in the DFT code, 2 runs (20 atoms): 88 to 312 s each on 16 vCPUs (AMD EPYC, Intel Xeon).", "r²SCAN relaxation of the superlattice (120 atoms): 552 s on 16 vCPUs (Intel Xeon)."]}